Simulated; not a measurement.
{"formula": "Mg2Rh5B2As", "space_group": "P4/mbm", "property": "relaxed structure and formation energy", "method": {"name": "r²SCAN", "program": "dft", "known_error": "On alloys and other crystals with few anions or none in our tests, it missed measured formation enthalpies by 0.05 eV per atom and volumes by 1.5% on average. Its competing phases and elements may have used any of our builds. Put on one zero, their energies agreed within 0.13 meV per atom in nine of ten, but about one magnetic run in fifty ended in another state."}, "notes": ["A learned potential took the relaxation's first steps, and DFT finished it. No distortion of lower symmetry was looked for, except any that an order of spins or orbitals brings, so the crystal may be unstable against one.", "The hull is built from a list of measured and predicted phases of these elements, in the same method. Most of those were relaxed by a learned potential and then loosely by DFT, which in a few left the potential's cell as it was.", "In our tests the cohesive energies of 22 transition metals missed by 0.4 eV per atom on average, and a compound carries its elements' errors in proportion.", "The states at the Fermi level are averaged over about 0.1 eV.", "A label such as Rh1 counts that element's sites, in the structure's order.", "Our list of phases has no other structure of this formula, so none was compared."], "values": {"formation_energy_eV_per_atom": -0.623, "energy_above_hull_meV_per_atom": 0, "cohesive_energy_eV_per_atom": 5.21, "band_gap_eV": 0.0, "states_at_fermi_level_per_eV_per_atom": 0.39, "unenhanced_sommerfeld_coefficient_mJ_per_K2_per_mol_of_atoms": 0.93, "density_g_per_cm3": 8.56, "volume_Å3_per_atom": 12.8, "magnetic_order": "none", "dimensions_of_bonding": 3, "is_polar": false, "nearest_neighbours_Å": {"Rh–B": 2.16, "Rh–As": 2.58, "Mg–B": 2.65}, "neighbours": {"Mg": "3 B (1 at 2.65 and 2 at 2.82 Å), 10 Rh (2 at 2.72, 4 at 2.80 and 4 at 2.93 Å) and 2 Mg at 2.95 Å", "Rh1": "4 B at 2.21 Å, 4 Mg at 2.72 Å and 6 Rh (4 at 2.75 and 2 at 2.95 Å)", "Rh2": "2 B at 2.16 Å (86° apart), 2 As at 2.58 Å, 6 Rh at 2.75 to 2.99 Å and 4 Mg (2 at 2.80 and 2 at 2.93 Å)", "B": "6 Rh (4 at 2.16 and 2 at 2.21 Å) and 3 Mg (1 at 2.65 and 2 at 2.82 Å)", "As": "8 Rh at 2.58 Å and 2 As at 2.95 Å"}, "lowest_mixture_of_other_formulas": [{"formula": "Mg2Rh5B3", "space_group": "P4/mbm", "share_of_atoms": 0.578, "formation_energy_eV_per_atom": -0.557, "structure_is_by_analogy": true}, {"formula": "Mg4Rh7As6", "space_group": "Im-3m", "share_of_atoms": 0.189, "formation_energy_eV_per_atom": -0.699, "structure_is_from": "the Materials Project"}, {"formula": "Mg3Rh5B2", "space_group": "P4/mbm", "share_of_atoms": 0.133, "formation_energy_eV_per_atom": -0.598, "structure_is_from": "the Materials Project"}, {"formula": "Rh2As", "space_group": "Fm-3m", "share_of_atoms": 0.1, "formation_energy_eV_per_atom": -0.525, "structure_is_from": "the Materials Project"}], "energy_above_that_mixture_meV_per_atom": -37}, "structure": {"cell": {"a": 9.319, "c": 2.949}, "sites": [["Mg", "4g", 0.1738, 0.6738, 0], ["Rh", "2c", 0, 0.5, 0.5], ["Rh", "8j", 0.0736, 0.2143, 0.5], ["B", "4g", 0.3749, 0.8749, 0], ["As", "2a", 0, 0, 0]], "relaxed_in": "r²SCAN", "before_relaxation": {"source": "a calculated one from the Open Quantum Materials Database", "space_group": "P4/mbm", "cell": {"a": 9.402, "c": 2.963}, "sites": [["Mg", "4g", 0.1739, 0.6739, 0], ["Rh", "2c", 0, 0.5, 0.5], ["Rh", "8j", 0.0738, 0.2144, 0.5], ["B", "4g", 0.3751, 0.8751, 0], ["As", "2a", 0, 0, 0]]}}, "notes_on_the_results": {"notes": ["The formation energy is relative to hcp Mg, fcc Rh, α-rhombohedral B and black As (not its usual form).", "The relaxed crystal is itself among the listed phases, one from OQMD.", "No lower state came from starting with parallel or opposed spins."]}, "run_times": {"relaxation_and_ground_state": ["The learned potential PET-MAD, first guess at the structure, which DFT may not use (20 atoms): 10 s on 4 vCPUs (Intel Xeon).", "r²SCAN single point, 6 runs (20 atoms): from 21 s (144 k-points, light settings) to 54 s (126 k-points, spin-polarised, light settings) on 4 vCPUs (Intel Xeon), summing to 3.6 min.", "r²SCAN single point, 6 runs: from 10 s (20 atoms, 126 k-points, spin-polarised, light settings) to 56 s (40 atoms, 72 k-points, spin-polarised, light settings) on 16 vCPUs, summing to 2.5 min.", "r²SCAN relaxation, 2 runs (20 atoms): 10 s (352 k-points, 4 steps) and 18 s (144 k-points, 5 steps) on 16 vCPUs.", "r²SCAN single point with band energies (20 atoms, 162 k-points, bands at 114 k-points): 48 s on 16 vCPUs (Intel Xeon).", "Together these used 75 vCPU-minutes."]}}